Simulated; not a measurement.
{"material": "amorphous Si₅₅B₃₇Al₈ oxide", "family": "silicate glasses and oxynitrides", "design": {"base": "Si", "second": "Al", "second_percent": 8, "third": "B", "third_percent": 37, "fourth": null, "fourth_percent": 0, "nitrogen": 0}, "nominal_atomic_percent": {"Al": 2.88, "B": 13.33, "O": 63.96, "Si": 19.82}, "method": "One cell of this glass, which learned potentials quenched from the melt and DFT then relaxed. One cell's values scatter about the glass's. Springs kept the hot anions from pairing. So fast a quench leaves more disorder than a real glass has, and the composition may really crystallise or unmix. VASP then calculated the cells in r²SCAN+rVV10 at one k-point, without spin. A cell counts as relaxed if no force is over 0.15 eV/Å. A learned potential proposes how the ions follow a strain or a field, and directions in which it slides are pinned. That can leave one cell's modulus a fifth too high. The moduli are Voigt's averages, an upper bound. Neighbours are counted within 1.32 times the cation's usual distance to its three nearest anions, and their means are over the cations. The mean bond length averages each kind of bond's median. The formation energy is from the elements' crystals and molecules, whose runs had their own cutoff and k-meshes, with no correction. The electrons' responses are plain r²SCAN's. The spectrum is of independent electrons on a finer mesh, with the empty bands raised by HSE06's shift. Tauc's line is fitted where α is 30,000 to 200,000 per cm, and no gap is given where it ends well below the cells' lowest transitions. The index is at 633 nm, from ε∞ in a finite field, with that spectrum's dispersion.", "check_against_measurements": {"summary": "Against measurements on dense films and bulk glasses of oxides and oxynitrides, this method's mean error, and its root-mean-square error in a change, were: density 1% low and 5% (45 cases); Young's modulus 18% low and 21% (29 cases); index 1% high and 3% (34 cases); dielectric constant κ 3% low and 37% (76 cases); Tauc gap 13% low and 23% (31 cases, and 1 with no value). Over amorphous materials of all sorts, they were 1% high and 2% for 50 bond lengths, and 1% high and 13% for 53 coordination numbers. No formation energy or thermal conductivity was compared.", "properties": {"density": {"bar": "met", "least_change_taken_as_resolved": "12%"}, "Young's modulus": {"bar": "missed, with an error in a change of 21% (23% among films), against a bar of 11% and 64% for predicting no change", "least_change_taken_as_resolved": "26%"}, "refractive index": {"bar": "missed, with an error in a change of 4.1% among films, against a bar of 3.5% and 19% for predicting no change", "least_change_taken_as_resolved": "7%"}, "dielectric constant κ": {"bar": "missed, with an error in a change of 37% (45% among films), against a bar of 15% and 90% for predicting no change", "least_change_taken_as_resolved": "45%"}, "Tauc gap": {"bar": "missed, with an error in a change of 23%, against a bar of 9% and 39% for predicting no change", "least_change_taken_as_resolved": "26%"}, "mean bond length": {"bar": "missed, with an error in a change of 2.7% among films, against a bar of 2% and 22% for predicting no change", "least_change_taken_as_resolved": "4%"}, "mean coordination number": {"bar": "missed, with an error in a change of 13% (15% among films), against a bar of 10% and 69% for predicting no change", "least_change_taken_as_resolved": "17%"}}}, "atoms_in_the_cell": {"Al": 3, "B": 13, "O": 62, "Si": 19}, "density_g_per_cm3": 2.208, "youngs_modulus_gpa": 54.748, "mean_coordination": 3.629, "mean_bond_length_angstrom": 1.553, "formation_energy_ev_per_atom": -2.834, "bulk_modulus_gpa": 35.148, "shear_modulus_gpa": 22.069, "failures": [], "structure_from_the_learned_potential": {"cubic_cell_side_angstrom": 10.963, "positions_angstrom": {"Al": [[9.079, 4.77, 6.15], [0.144, 8.778, 6.706], [2.122, 0.491, 6.826]], "B": [[2.027, 10.137, 3.233], [9.289, 7.986, 4.544], [1.891, 7.263, 8.501], [6.453, 4.666, 4.863], [6.872, 7.969, 4.202], [2.403, 10.619, 9.504], [3.252, 1.996, 4.585], [4.361, 0.895, 8.739], [2.241, 3.818, 5.668], [10.696, 0.407, 3.79], [10.457, 6.049, 3.95], [2.691, 9.308, 5.452], [3.959, 7.922, 9.675]], "O": [[3.147, 1.244, 5.725], [7.517, 9.712, 9.38], [2.802, 5.515, 1.615], [2.51, 10.188, 1.968], [3.075, 0.25, 8.366], [2.862, 3.299, 4.551], [0.762, 3.894, 1.956], [3.871, 7.067, 10.716], [5.783, 7.675, 4.962], [2.696, 2.333, 1.158], [4.921, 4.254, 7.893], [7.429, 4.23, 1.088], [0.554, 6.092, 0.527], [10.453, 1.317, 4.813], [0.956, 7.563, 7.603], [1.347, 3.828, 10.355], [5.344, 5.722, 1.478], [8.994, 6.103, 7.304], [8.651, 1.112, 0.883], [2.914, 8.163, 8.809], [2.814, 4.811, 6.4], [7.193, 8.069, 0.379], [2.647, 9.275, 4.105], [4.924, 9.122, 1.378], [1.029, 10.962, 3.644], [10.26, 5.129, 4.891], [3.771, 8.926, 6.139], [9.155, 7.65, 9.547], [5.124, 4.732, 5.243], [9.065, 3.204, 10.36], [10.171, 9.853, 7.696], [7.412, 4.629, 5.76], [4.654, 0.702, 1.196], [5.099, 8.651, 9.539], [3.196, 10.294, 10.528], [5.479, 0.18, 8.641], [0.486, 1.148, 7.306], [7.831, 5.42, 9.653], [10.349, 8.468, 5.225], [9.302, 9.601, 0.466], [6.736, 4.634, 3.521], [4.164, 4.477, 10.444], [5.144, 3.17, 1.971], [7.299, 10.148, 2.041], [9.545, 3.103, 6.634], [9.722, 10.882, 2.95], [6.688, 7.771, 2.875], [1.92, 6.068, 9.173], [4.634, 6.666, 7.052], [1.634, 9.858, 6.219], [9.47, 6.975, 3.642], [6.435, 3.238, 9.832], [0.171, 1.783, 0.47], [9.727, 0.925, 9.391], [10.388, 5.308, 9.275], [3.776, 1.44, 3.463], [1.101, 3.219, 6.081], [6.123, 8.965, 7.214], [8.013, 8.462, 4.757], [0.699, 6.149, 3.242], [1.068, 10.589, 9.4], [4.177, 2.147, 9.148]], "Si": [[1.198, 5.47, 1.891], [9.645, 1.778, 10.772], [0.796, 5.334, 10.058], [10.74, 0.11, 8.496], [4.944, 3.589, 9.346], [4.064, 2.002, 1.961], [4.409, 5.11, 6.628], [9.074, 6.154, 8.884], [6.495, 8.773, 1.655], [4.021, 5.695, 0.564], [5.113, 8.043, 6.354], [6.158, 4.445, 2.056], [6.07, 9.607, 8.689], [8.783, 10.65, 1.636], [3.847, 10.275, 1.072], [8.343, 8.734, 10.408], [1.265, 2.939, 0.753], [10.764, 2.275, 6.103], [7.691, 4.045, 10.475]]}}, "structure_relaxed_by_dft": {"cubic_cell_side_angstrom": 10.953, "positions_angstrom": {"Al": [[9.085, 4.771, 6.154], [0.141, 8.773, 6.686], [2.117, 0.499, 6.825]], "B": [[2.019, 10.131, 3.225], [9.284, 7.986, 4.538], [1.892, 7.258, 8.473], [6.451, 4.669, 4.864], [6.859, 7.959, 4.208], [2.4, 10.592, 9.49], [3.25, 1.995, 4.576], [4.351, 0.893, 8.743], [2.228, 3.82, 5.66], [10.683, 0.411, 3.794], [10.46, 6.036, 3.954], [2.687, 9.303, 5.446], [3.944, 7.926, 9.675]], "O": [[3.139, 1.244, 5.716], [7.516, 9.698, 9.388], [2.809, 5.495, 1.622], [2.514, 10.196, 1.966], [3.068, 0.253, 8.36], [2.842, 3.298, 4.538], [0.751, 3.887, 1.941], [3.831, 7.075, 10.72], [5.784, 7.652, 4.98], [2.693, 2.324, 1.155], [4.898, 4.245, 7.887], [7.423, 4.234, 1.078], [0.575, 6.081, 0.507], [10.446, 1.321, 4.821], [0.96, 7.555, 7.568], [1.355, 3.811, 10.332], [5.351, 5.74, 1.469], [9.003, 6.118, 7.289], [8.636, 1.108, 0.884], [2.901, 8.171, 8.803], [2.801, 4.819, 6.387], [7.199, 8.046, 0.388], [2.622, 9.252, 4.098], [4.922, 9.111, 1.371], [1.024, 0.008, 3.633], [10.276, 5.119, 4.904], [3.776, 8.944, 6.131], [9.169, 7.643, 9.55], [5.123, 4.733, 5.255], [9.06, 3.199, 10.349], [10.152, 9.829, 7.688], [7.422, 4.636, 5.751], [4.656, 0.705, 1.176], [5.098, 8.636, 9.538], [3.194, 10.263, 10.513], [5.471, 0.178, 8.652], [0.474, 1.139, 7.308], [7.832, 5.419, 9.633], [10.349, 8.488, 5.196], [9.308, 9.589, 0.479], [6.717, 4.639, 3.517], [4.168, 4.482, 10.441], [5.136, 3.184, 1.952], [7.293, 10.126, 2.045], [9.532, 3.107, 6.655], [9.703, 10.876, 2.961], [6.668, 7.757, 2.883], [1.93, 6.053, 9.134], [4.611, 6.67, 7.058], [1.627, 9.859, 6.216], [9.459, 6.955, 3.652], [6.433, 3.237, 9.809], [0.17, 1.769, 0.46], [9.71, 0.91, 9.383], [10.387, 5.294, 9.254], [3.788, 1.446, 3.454], [1.103, 3.206, 6.094], [6.121, 8.958, 7.217], [8.006, 8.456, 4.753], [0.7, 6.145, 3.226], [1.063, 10.564, 9.39], [4.164, 2.143, 9.164]], "Si": [[1.203, 5.461, 1.881], [9.631, 1.767, 10.76], [0.812, 5.32, 10.027], [10.724, 0.092, 8.491], [4.932, 3.584, 9.342], [4.07, 2.003, 1.949], [4.391, 5.116, 6.632], [9.08, 6.155, 8.872], [6.487, 8.752, 1.655], [4.02, 5.702, 0.567], [5.102, 8.043, 6.36], [6.154, 4.456, 2.048], [6.068, 9.599, 8.693], [8.774, 10.639, 1.645], [3.847, 10.266, 1.062], [8.347, 8.719, 10.411], [1.263, 2.926, 0.744], [10.747, 2.274, 6.115], [7.688, 4.043, 10.456]]}}, "run_times": ["melt and quench on the learned potential PET-MAD-S 1.6 (with VASP's single points, to correct its pressure), 6 runs (97 to 100 atoms): 3,500 to 4,673 s each on 4 vCPUs (Intel Xeon).", "r²SCAN+rVV10 relaxation in VASP, 6 runs (97 to 100 atoms): 203 to 853 s each on 16 vCPUs (AMD EPYC, Intel Xeon).", "r²SCAN response to a field in VASP, 4 runs (97 to 100 atoms): 749 to 1,749 s each on 16 vCPUs (AMD EPYC, Intel Xeon).", "r²SCAN response to a field in VASP (again, by damped steps, as the Born charges had missed their sum rule), 4 runs (97 to 100 atoms): 841 to 2,230 s each on 16 vCPUs (AMD EPYC, Intel Xeon).", "r²SCAN+rVV10 force constants in VASP, 4 runs (97 to 100 atoms): 461 to 845 s each on 16 vCPUs (AMD EPYC, Intel Xeon).", "r²SCAN+rVV10 elastic constants in VASP, 6 runs (97 to 100 atoms): 811 to 1,309 s each on 16 vCPUs (AMD EPYC).", "HSE06 levels in VASP, 4 runs (97 to 100 atoms): 123 to 192 s each on 16 vCPUs (AMD EPYC, Intel Xeon).", "r²SCAN optical spectrum in VASP, 4 runs (97 to 100 atoms): 321 to 651 s each on 16 vCPUs (AMD EPYC, Intel Xeon)."]}